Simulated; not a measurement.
{"material": "amorphous Al₆₇Si₂₇Zr₆ oxide", "nominal_atomic_percent": {"Al": 25.14, "O": 62.48, "Si": 10.13, "Zr": 2.25}, "how_its_cells_were_made": "The learned potential PET-MAD-S 1.6 cooled 6 melts of about 99 atoms (starting temperature 3500 to 4100 K) at 78 to 90 K/ps, with its pressure corrected to DFT's, to 45% of their starting temperature, and then to 300 K in a few ps. VASP, in r²SCAN+rVV10 without spin, then relaxed each glass's atoms and volume at 0 K. Springs kept the hot anions from pairing. So fast a quench leaves more disorder than a real glass has, and the composition may really crystallise or unmix.", "cell": "Number 1 of 6. One cell's values scatter about the glass's.", "atoms_in_the_cell": {"Al": 26, "O": 63, "Si": 10, "Zr": 2}, "structure": {"method": "A learned potential's quench, last relaxed in r²SCAN+rVV10 by our DFT code.", "cubic_cell_side_angstrom": 10.668, "positions_angstrom": {"Al": [[6.45, 8.33, 6.7], [2.51, 6.41, 10.47], [9.27, 8.49, 6.76], [5.08, 10.45, 7.25], [6.49, 4.91, 2.44], [9.43, 4.94, 3.19], [10.21, 6.1, 8.54], [10.38, 6.29, 5.32], [0.43, 2.34, 1.86], [10.11, 0.88, 6.05], [2.84, 5.3, 5.61], [5.29, 1.6, 9.06], [9.95, 10.53, 10.65], [1.4, 2.5, 6.8], [5.22, 2.38, 1.12], [1.1, 8.89, 8.76], [5.21, 5.93, 4.75], [8.28, 0.6, 7.89], [7.66, 5.72, 5.6], [8.25, 10.05, 4.28], [9.25, 3.63, 6.44], [2.52, 10.48, 6.46], [3.92, 8.68, 4.68], [1.22, 3.51, 4.28], [4.33, 2.76, 5.98], [8.25, 5.03, 0.28]], "O": [[0.57, 10.26, 9.61], [1.12, 0.8, 6.65], [10.02, 4.66, 7.64], [4.54, 4.58, 5.65], [8.82, 1.92, 6.83], [2.15, 8.04, 9.95], [1.04, 5.66, 9.47], [8.59, 8.69, 3.25], [6.53, 0.67, 7.92], [4.27, 0.21, 8.85], [8.89, 9.07, 10.52], [6.36, 5.06, 0.44], [4.85, 5.62, 2.79], [0.49, 8.8, 2.62], [4.65, 9.08, 3.16], [5.42, 2.18, 4.76], [3.68, 6.91, 4.92], [5.07, 0.98, 2.28], [6.33, 3.04, 2.41], [2.47, 9.75, 4.83], [7.39, 4.28, 6.63], [10.58, 7.76, 8.01], [7.55, 3.41, 8.93], [8.77, 1.05, 9.62], [7.76, 9.21, 5.79], [6.73, 7.47, 10.33], [6.46, 1.89, 10.55], [3.85, 3.67, 1.48], [8.94, 6.72, 6.3], [8.83, 3.36, 0.37], [5.1, 9.34, 5.84], [7.33, 0.72, 3.64], [10.39, 0.77, 1.46], [2.66, 4.48, 3.67], [5.99, 5.48, 8.6], [9.13, 4.71, 4.93], [1.47, 2.86, 0.56], [9.91, 0.13, 4.49], [2.72, 10.52, 2.03], [5.42, 8.74, 8.13], [0.05, 2.78, 5.64], [5.21, 2.99, 7.79], [2.46, 5.93, 1.45], [7.94, 8.22, 8.11], [8.92, 6.33, 9.84], [6.8, 5.36, 4.1], [4.29, 6.8, 10.18], [1.39, 1.91, 3.35], [9.54, 10.24, 7.22], [4.72, 9.64, 0.56], [2.52, 9.27, 7.73], [4.08, 2.19, 10.36], [6.26, 6.77, 5.97], [10.49, 8.18, 5.19], [10.62, 3.76, 2.83], [3.89, 0.97, 6.52], [2.64, 5.51, 7.38], [2.58, 3.13, 5.71], [1.07, 5.25, 5.28], [1.63, 3.13, 8.37], [3.1, 4.55, 9.83], [8.22, 5.28, 2.0], [10.13, 6.5, 3.47]], "Si": [[4.27, 10.11, 2.01], [3.39, 5.04, 2.39], [6.45, 4.08, 7.92], [6.11, 1.69, 3.46], [8.15, 7.93, 9.7], [5.76, 6.2, 10.04], [2.0, 4.66, 8.55], [10.05, 8.13, 3.55], [2.93, 3.24, 0.13], [7.98, 2.39, 10.11]], "Zr": [[1.2, 10.53, 3.29], [3.98, 8.99, 9.49]]}}, "density": {"method": "The volume that VASP's r²SCAN+rVV10 gave after the learned potential's quench.", "known_error": "It was 4% from the measured density (root mean square) in 45 oxide glasses and dense films.", "g_per_cm3": 2.97}, "thermal_conductivity": {"method": "Calculated by the harmonic theory of Allen and Feldman, in r²SCAN+rVV10 without spin, by our plane-wave PAW DFT code. That relaxed the cell's atoms again at its volume, to 0.003 eV/Å, and found its force constants by perturbation theory, at 500 eV and Γ. They were interpolated to 4×4×4 wavevectors, with the long-ranged forces of the Born charges. A mode's diffusivity sums its couplings to the others by the heat flux, and we gave that sum's delta function a Gaussian's standard deviation of 1.5 meV, which is four spacings of the lower half of the modes. The modes have Bose–Einstein statistics, and the structure is frozen at every temperature. Anharmonicity, the long free paths of sound waves, any electrons' heat and a film's interfaces are left out.", "known_error": "It usually reads low, and it failed its check on films. For about 55 bulk oxide glasses at room temperature, it gave a median 0.8 of the measured value, and 0.65 to 1.1 for eight in ten. About a quarter of those were measured as diffusivities, which we multiplied by our own heat capacities. For 19 oxide and nitride films the median was 0.8 too, but that range was 0.5 to 1.6, and it predicted the changes between one laboratory's films no better than assuming none. In–Zn and In–Ga–Zn oxides read 0.45 to 0.75, and no oxide of Hf or Zr could be checked. Other temperatures are nearly unchecked, and the cold values can be much lower still, as Si₃N₄'s was at 100 K.", "at_300_k_w_per_m_k": 1.1, "along_x_y_and_z_at_300_k_w_per_m_k": [1.09, 1.19, 1.02], "by_temperature_w_per_m_k": {"100 K": 0.445, "150 K": 0.683, "200 K": 0.865, "250 K": 1.0, "300 K": 1.1, "400 K": 1.23, "500 K": 1.31, "600 K": 1.36}}, "dielectric_response": {"method": "Perturbation theory in r²SCAN+rVV10 by our DFT code, on a shifted 2×2×2 mesh, with the ions' part from the harmonic modes at Γ. One soft mode can dominate that part in a cell.", "known_error": "These weren't themselves checked against measurements. In 356 oxide cells both constants were a median 2% above those of a method in VASP, whose static constant erred by about 25% against measured oxides. That one was 1.6 to 1.8 times too high for five of nine films with much La or Zr, and only 0.4 to 0.6 of the four highest measured constants, those of Nb₂O₅, SrTa₂O₆, LaLuO₃ and a bismuth borate.", "electronic_dielectric_constant": 2.67, "static_dielectric_constant": 7.13, "mean_born_charges_e": {"Al": 2.77, "O": -1.79, "Si": 3.19, "Zr": 4.52}}, "run_times": ["r²SCAN+rVV10 relaxation, perturbation theory with a field and Allen–Feldman sums in our DFT code (101 atoms): 399 s on 16 vCPUs (AMD EPYC)."]}